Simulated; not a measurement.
{"formula": "MgSnN2", "space_group": "Pna2_1", "property": "lattice thermal conductivity", "of": {"temperature_K": 600}, "method": {"name": "the phonons' Boltzmann equation with three-phonon, four-phonon and isotope scattering, and wave-like tunnelling between branches, on forces from r²SCAN", "program": "The DFT code, phono3py 4.13 and FourPhonon 1.3, with our own scripts for the force constants", "known_error": "In our test of r²SCAN near 300 K on 44 crystals that are bonded in three dimensions, it lay typically 13% above single crystals' measured values and 50% above polycrystals', and one in ten was off by a factor of 2."}, "notes": ["The crystal is taken as perfectly ordered, and any mixing of its elements on one kind of site, as in a solid solution, would usually lower the conductivity, and greatly if their masses differ widely.", "The conductivity is a mean over directions, for the perfect lattice as it is at 0 K, whether or not that survives to this temperature.", "The force constants were fitted to the forces in 86 randomly displaced supercells, with Born charges found by perturbation theory with r²SCAN.", "The strongest bonds set the cubic forces' share, which says little of a loosely held atom.", "The carriers' medians are weighted by the heat that each mode carries, and that of the free path needn't be the product of the other two. These medians follow whichever modes still carry the heat, so more scattering can raise them.", "Branches are counted from the lowest at each wavevector.", "The phonons' mesh has 441 wavevectors, and a listed mode's share of the heat is that of all its equivalent wavevectors together. The modes nearest Γ also stand for the longer waves that the mesh misses, so their shares, and those of the lowest frequencies, depend on the mesh.", "Tunnelling between branches is in the conductivity, and is left out of the shares of the heat and of the medians.", "The grains' walls are taken to scatter every phonon. The values by axis within one grain have the bulk crystal's tunnelling.", "Wavevectors q are in the reciprocal axes of the conventional cell.", "The values leave out spin–orbit coupling.", "The remaining notes are on the crystal's structure and ground state.", "The gap in r²SCAN is typically 20 to 30% too narrow, by our tests."], "values": {"conductivity_W_per_m_K": 20, "conductivity_by_axis_W_per_m_K": {"a": 20, "b": 19, "c": 21}, "isotopically_pure_conductivity_W_per_m_K": 21, "conductivity_in_100_nm_grains_W_per_m_K": 8.7, "conductivity_by_axis_within_one_100_nm_grain_W_per_m_K": {"a": 8.1, "b": 7.9, "c": 10}, "frequency_below_which_heat_is_carried_in_100_nm_grains_cm-1": {"50%": 90, "90%": 239}, "percent_of_heat_by_the_lowest_three_branches_in_100_nm_grains": 65, "lattice_thermal_diffusivity_mm2_per_s": 7.4, "isochoric_heat_capacity_MJ_per_m3_K": 2.72, "heat_carriers": {"median_free_path_nm": 160, "median_speed_km_per_s": 3.3, "median_lifetime_ps": 41, "percent_of_heat_capacity_that_carries_half_the_heat": 0.69}, "frequency_below_which_heat_is_carried_cm-1": {"50%": 67, "90%": 150}, "percent_of_heat_by_frequency_cm-1": {"0 to 50": 30, "50 to 75": 29, "75 to 100": 22, "100 to 125": 6, "125 to 150": 3, "150 to 175": 3, "175 to 200": 2, "200 to 225": 0, "225 to 250": 1, "over 250": 4}, "percent_of_heat_by_branch": {"1": 29, "2": 30, "3": 24, "4": 3, "5": 2, "6": 1, "7 to 48": 11}, "modes_that_carry_the_most_heat": [{"branch": 3, "at": "q = (0, 1/7, 0)", "equivalent_wavevectors": 2, "frequency_cm-1": 45, "speed_km_per_s": 6.3, "lifetime_ps": 110, "percent_of_heat": 3.1}, {"branch": 3, "at": "q = (1/7, 0, 0)", "equivalent_wavevectors": 2, "frequency_cm-1": 54, "speed_km_per_s": 6.5, "lifetime_ps": 77, "percent_of_heat": 2.9}, {"branch": 3, "at": "q = (0, 1/7, 1/9)", "equivalent_wavevectors": 4, "frequency_cm-1": 62, "speed_km_per_s": 6.1, "lifetime_ps": 60, "percent_of_heat": 2.8}, {"branch": 3, "at": "q = (1/7, 1/7, 1/9)", "equivalent_wavevectors": 8, "frequency_cm-1": 80, "speed_km_per_s": 5.8, "lifetime_ps": 32, "percent_of_heat": 2.6}, {"branch": 3, "at": "q = (1/7, 1/7, 0)", "equivalent_wavevectors": 4, "frequency_cm-1": 69, "speed_km_per_s": 6.0, "lifetime_ps": 48, "percent_of_heat": 2.4}, {"branch": 3, "at": "q = (0, 0, 1/9)", "equivalent_wavevectors": 2, "frequency_cm-1": 47, "speed_km_per_s": 6.8, "lifetime_ps": 73, "percent_of_heat": 2.4}, {"branch": 3, "at": "q = (1/7, 0, 1/9)", "equivalent_wavevectors": 4, "frequency_cm-1": 67, "speed_km_per_s": 6.1, "lifetime_ps": 42, "percent_of_heat": 2.2}, {"branch": 2, "at": "q = (1/7, 1/7, 1/9)", "equivalent_wavevectors": 8, "frequency_cm-1": 45, "speed_km_per_s": 3.4, "lifetime_ps": 76, "percent_of_heat": 2.2}], "heat_capacity_weighted_anharmonic_linewidth_percent_of_frequency": 0.92, "cubic_forces_at_classical_thermal_displacements_percent_of_harmonic": 22, "four_phonon_percent_of_heat_carrying_phonons_scattering": 6, "tunnelling_percent_of_conductivity": 1}, "structure": {"cell": {"a": 5.913, "b": 6.878, "c": 5.477}, "sites": [["Mg", "4a", 0.0831, 0.1246, 0], ["Sn", "4a", 0.0834, 0.6257, 0.0029], ["N", "4a", 0.0788, 0.6221, 0.382], ["N", "4a", 0.0852, 0.1276, 0.3843]], "relaxed_in": "r²SCAN", "starting_structure": "a calculated one from the Materials Project"}, "ground_state": {"method": "r²SCAN", "program": "dft", "energy_above_hull_meV_per_atom": 0, "magnetic_order": "none"}, "notes_on_the_results": {"notes": ["The conductivity would be 7% higher without four-phonon scattering, and unchanged in the relaxation-time approximation.", "Our own correction for the longest sound waves, which phono3py's mesh samples poorly, gives 16% of the conductivity.", "By the fitted force constants, the lowest optical mode at Γ is 112 cm⁻¹, moving the atoms mostly along a, with 88% of its kinetic energy on Sn; and the lowest mode of the waves that double the cell, at q = (0, 1/2, 0), is 82 cm⁻¹, moving the atoms mostly along c, with 78% of its kinetic energy on Sn and 13% on N.", "A separate calculation of its harmonic spectrum, by frozen waves, found no imaginary mode at its own wavevectors."]}, "run_times": {"this_property": ["Drawing of randomly displaced supercells: 2 s on 4 vCPUs (AMD EPYC).", "r²SCAN single point, 82 runs: from 6 s (48 atoms, 9 k-points) to 40 s (80 atoms, 18 k-points) on 16 vCPUs, summing to 19 min.", "r²SCAN single point, 8 runs (48 atoms, 2×2×2 k-mesh): 17 to 22 s each on 4 vCPUs (AMD EPYC), summing to 2.6 min.", "r²SCAN DFPT permittivity and Born charges with their ground state (16 atoms, 72 k-points, 294-point k-mesh for the density and further k-points of its own for the field's response): 92 s on 16 vCPUs (Intel Xeon).", "phono3py and FourPhonon, phonon Boltzmann transport with three-phonon scattering and randomly sampled four-phonon processes, after a fit of force constants to given forces (16 atoms, 441 three-phonon q-points): 2.5 min on 16 vCPUs (AMD EPYC).", "Together these used 6.3 vCPU-hours."]}}